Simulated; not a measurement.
{"formula": "CaFeAl4", "space_group": "Pmma", "property": "altermagnetism and spin splitting", "method": {"name": "r²SCAN", "program": "dft", "known_error": "Its classing of a given order agreed with a second analysis for all 137 antiferromagnets in our tests, so it is as sure as the calculated order and structure."}, "notes": ["The remaining notes are on the crystal's structure and ground state.", "r²SCAN puts the magnetic metals Cr, Fe and Co too low in energy beside many of their compounds, so one that has been made can seem unstable, most of all where that element is among its competing phases.", "r²SCAN can give a metal moments that are too large, or that the real one lacks, and can choose the wrong order."], "values": {"is_altermagnet": false, "largest_spin_moment_within_a_sphere_μB": 1.57}, "structure": {"cell": {"a": 7.865, "b": 3.877, "c": 6.998}, "sites": [["Ca", "2e", 0.25, 0, 0.3883], ["Fe", "2e", 0.25, 0, 0.8165], ["Al", "2a", 0, 0, 0], ["Al", "2f", 0.25, 0.5, 0.0491], ["Al", "4j", 0.0665, 0.5, 0.7048]], "relaxed_in": "r²SCAN", "starting_structure": "a calculated one from the Alexandria database"}, "ground_state": {"method": "r²SCAN", "program": "dft", "energy_above_hull_meV_per_atom": 49, "magnetic_order": "antiferromagnetic"}, "notes_on_the_results": {"notes": ["In the calculated order, spins are parallel out to 3.88 Å, and opposed in all of the Fe–Fe pairs at 4.70 Å and in none at 5.92 Å. The real crystal's pattern can be another.", "It isn't an altermagnet, since a translation takes one spin's atoms to the other's, which makes the two spins' bands the same at every k-point. None of the orders that were searched is one."]}}